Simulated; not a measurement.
{"formula": "LaRu4B4", "space_group": "P4_2/n", "property": "vacancy", "of": {"defect": "Ru vacancy", "charge": 0}, "method": {"name": "r²SCAN supercell, relaxed in a fixed cell", "program": "dft", "known_error": "In 25 pure metals the vacancy's energy was 0.3 eV from the measured one on average and up to 1.1 eV off; no alloy or metallic compound was checked, and of magnetic compounds only two oxides, whose O vacancies were 0.3 and 0.9 eV too high."}, "notes": ["It is in a supercell of 72 atoms that repeats every 10.7 Å."], "caution": "Some of these results are doubtful; see the notes after them.", "values": {"formation_energy_with_its_atom_put_in_its_element_eV": 2.72, "the_same_with_no_atom_moved_eV": 3.16, "element_as": "hcp Ru (space group P6_3/mmc)", "change_of_net_moment_muB": 0.0}, "structure": {"origin_choice": 2, "cell": {"a": 7.563, "c": 3.988}, "sites": [["La", "2a", 0.25, 0.25, 0.25], ["Ru", "8g", 0.1063, 0.6427, 0.1424], ["B", "8g", 0.0375, 0.9157, 0.1419]], "relaxed_in": "r²SCAN", "starting_structure": "a measured one from the Crystallography Open Database"}, "ground_state": {"method": "r²SCAN", "program": "dft", "energy_above_hull_meV_per_atom": 10, "magnetic_order": "none"}, "notes_on_the_results": {"notes": ["Relaxing moves the nearest atoms: 4 B by between 0.04 Å inwards and 0.07 Å outwards.", "A learned potential (PET-OMat) gave DFT its first guess, and found no other low minimum by pushing the atoms around this vacancy.", "The crystal lies above a mixture that has elemental Ru, so Ru's chemical potential in it may be above the element's, which would raise the energy by as much.", "The remaining notes are on the crystal's structure and ground state.", "Learned potentials relaxed some other structures of this formula and put them higher, and DFT didn't calculate them, so one may still be lower."]}, "run_times": {"this_property": ["The learned potential PET-OMat, relaxations of a supercell with a vacancy (71 atoms, 1 defect position): 26 s on 16 vCPUs (AMD EPYC).", "r²SCAN relaxation in a fixed cell, 2 runs (16 k-points): 78 s (72 atoms, 5 steps) and 1.7 min (71 atoms, 7 steps) on 16 vCPUs (Intel Xeon).", "r²SCAN single point, 5 runs: from 22 s (18 atoms, 800 k-points) to 6.7 min (71 atoms, 200 k-points) on 16 vCPUs, summing to 10 min.", "r²SCAN single point (18 atoms, 64 k-points): 6 s on 4 vCPUs (AMD EPYC).", "Together these used 3.7 vCPU-hours.", "Its runs, timed or not, include those on the perfect crystal, but not any shared ones behind its element's energy."]}}